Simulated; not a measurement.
{"formula": "Ca3MgO4", "space_group": "Cmmm", "property": "self-trapping of a carrier as a small polaron", "of": {"carrier": "electron"}, "method": {"name": "r²SCAN supercell at one k-point, searched from several distortions in PBEsol, with the carrier's self-interaction avoided by taking its energy from an orbital of the distorted, neutral cell and its forces from a run with a twentieth of it, and corrected for the cell's size", "program": "VASP 6.6.1, with our DFT code for the permittivities, and pydefect 0.10.1 for the correction", "known_error": "In 34 cases in oxides and halides, of which only three were free holes, it agreed with measurement on whether a carrier traps itself."}, "notes": ["A starting distortion around a single atom was calculated for Ca, and for no other element.", "Only a few of the crystal's bonds and sites were distorted, so a trap elsewhere isn't ruled out.", "The remaining notes are on the crystal's structure and ground state.", "The gap in r²SCAN is typically 20 to 30% too narrow, by our tests."], "values": {"trapping_energy_eV": 0.0}, "structure": {"cell": {"a": 6.602, "b": 9.329, "c": 3.302}, "sites": [["Ca", "2a", 0, 0, 0], ["Ca", "4f", 0.25, 0.25, 0.5], ["Mg", "2b", 0.5, 0, 0], ["O", "4h", 0.2641, 0, 0.5], ["O", "4i", 0, 0.2577, 0]], "relaxed_in": "r²SCAN", "starting_structure": "a calculated one from the Alexandria database"}, "ground_state": {"method": "r²SCAN", "program": "our DFT code", "energy_above_hull_meV_per_atom": 85, "magnetic_order": "none"}, "notes_on_the_results": {"notes": ["The supercell has 72 atoms, and its images lie 9.9 Å apart. In that cell, at one mean-value k-point, away from Γ, VASP relaxed three starting distortions with PBEsol, and then with r²SCAN the two lowest that stayed localised and the likeliest that didn't. In r²SCAN, at that k-point, the undistorted cell's lowest empty orbital is 91% on Ca and 7% on O, counting only what lies within spheres about the atoms, which would miss much of it if it is s-like.", "No self-trapped electron was found. Held on a pair of Ca that were 3.30 Å apart, it costs 0.04 eV more than a free electron at the conduction-band bottom, and is on the verge of spreading out. So the trapping energy is given as 0, though that cost is within this method's error. A large polaron, wider than the cell, isn't ruled out."]}, "run_times": {"this_property": ["Our DFT code, r²SCAN single point (8 atoms, 96 k-points): 4 s on 4 vCPUs (AMD EPYC).", "Our DFT code, r²SCAN DFPT Γ-point phonons, permittivity and Born charges with their ground state (8 atoms, 96 k-points, further k-points of its own for the field's response): 14 s on 16 vCPUs (AMD EPYC).", "pydefect, finite-size charge corrections, 5 runs: 3 to 7 s each on 4 vCPUs (AMD EPYC), summing to 23 s."]}}